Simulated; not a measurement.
{"formula": "SmPO4", "space_group": "P2_1/c", "property": "relaxed structure and ground state", "method": {"name": "r²SCAN", "program": "our DFT code", "in_general": "The crystal is relaxed with density functional theory in our DFT code, a plane-wave PAW code, using r²SCAN, a meta-GGA functional, with spin. DFT starts from a learned potential's guess (PET-MAD or PET-OMat) where that lies near the starting structure, and from the starting structure too where the guess goes far. A few collinear magnetic orders are tried wherever a moment survives, and the relaxation keeps the starting symmetry unless such an order lowers it. All this is at 0 K, for perfectly ordered crystals, without zero-point energy, spin–orbit coupling, a Hubbard U or long-range dispersion forces.", "caveats": ["Holding 4f in the core leaves false steps in formation energy. Beyond La's own error against measurement, our sesquioxides in plain r²SCAN are bound too weakly by 0.4 eV for each Pr, 0.25 for Nd and 0.1 for Sm, and too strongly by up to 0.1 for Tb to Er and 0.2 for Tm.", "The steps are smaller in alloys. The energy above competing phases mostly cancels these steps. A frozen 4f shell overstates the lanthanides' contraction. In our r²SCAN tests against measured cells, insulators' volumes were typically 2% too large with Pr or Nd and 1 to 2% too small with Dy to Tm, against 0.5% too large with Y, La or Lu.", "Our PAW files hold the 4f electrons of Sm in the core, as those of a trivalent ion, so its 4f moments and levels are left out unless a method treats that shell by name."]}, "notes": ["Sm is calculated as trivalent, with its 4f electrons held in the core, so their moment and levels are left out. Its PAW file is pslibrary's, regenerated by Quantum ESPRESSO 7.5's atomic code with an added f projector that was set by agreement with VASP.", "Holding 4f in the core leaves false steps in formation energy. Beyond La's own error against measurement, our sesquioxides in plain r²SCAN are bound too weakly by 0.4 eV for each Pr, 0.25 for Nd and 0.1 for Sm, and too strongly by up to 0.1 for Tb to Er and 0.2 for Tm. Gd's and Lu's, with 4f in the valence, are 0.15 and 0.2 too weak on that scale. The steps are smaller in alloys. The energy above competing phases mostly cancels these steps. A frozen 4f shell overstates the lanthanides' contraction. In our r²SCAN tests against measured cells, insulators' volumes were typically 2% too large with Pr or Nd and 1 to 2% too small with Dy to Tm, against 0.5% too large with Y, La or Lu."], "values": {"volume_Å3_per_atom": 11.88, "density_g_per_cm3": 5.72, "band_gap_eV": 6.43, "least_direct_gap_eV": 6.48, "magnetic_order_without_4f_moments": "none"}, "structure": {"cell": {"a": 6.35, "b": 6.899, "c": 8.049, "beta": 126.07}, "sites": [["Sm", "4e", 0.1846, 0.1559, 0.2824], ["P", "4e", 0.3104, 0.6615, 0.1975], ["O", "4e", 0.1183, 0.6656, 0.6174], ["O", "4e", 0.1878, 0.5034, 0.2501], ["O", "4e", 0.3396, 0.6025, 0.0277], ["O", "4e", 0.4097, 0.2109, 0.1223]], "relaxed_in": "r²SCAN", "starting_structure": "a measured one from the Crystallography Open Database", "before_relaxation": {"space_group": "P2_1/c", "cell": {"a": 6.365, "b": 6.888, "c": 8.049, "beta": 126.3}, "sites": [["Sm", "4e", 0.1834, 0.1564, 0.2815], ["P", "4e", 0.3096, 0.6618, 0.1966], ["O", "4e", 0.1186, 0.6659, 0.6178], ["O", "4e", 0.1906, 0.502, 0.2501], ["O", "4e", 0.3354, 0.6025, 0.0252], ["O", "4e", 0.4104, 0.2125, 0.1217]]}}, "measured": ["Measured at an unlisted temperature: a = 6.365 Å, b = 6.888 Å, c = 8.049 Å and β = 126.30° (Ni et al., American Mineralogist 80, 21, 1995; COD 9001651). The relaxed volume is 0.2% larger. In the measured cell, the relaxed fractional coordinates put every atom within 0.03 Å of its measured place."], "notes_on_the_results": {"notes": ["Relaxed SmPO₄: space group P2_1/c, 24 atoms in the primitive cell, 11.88 Å³ per atom, 5.72 g/cm³", "Neighbours: Sm has 9 O at 2.40 to 2.77 Å [1 more O at 3.21 Å]. P has 4 O (1 at 1.53, 2 at 1.54 and 1 at 1.55 Å). O1 has 1 P at 1.55 Å and 3 Sm (1 at 2.49, 1 at 2.60 and 1 at 2.77 Å). O2 has 1 P at 1.54 Å and 2 Sm at 2.41 and 2.46 Å. O3 has 1 P at 1.54 Å and 2 Sm at 2.40 and 2.48 Å. O4 has 1 P at 1.53 Å and 2 Sm at 2.40 and 2.45 Å.", "Formation energy: −3.272 eV per atom, from rhombohedral Sm (space group R-3m), black P (space group Cmce; measured enthalpies start from red P or else from white P, which lies higher) and O₂ molecules.", "Magnetism: no moments survive from a start with parallel spins. Sm's 4f moment is left out, since its 4f electrons are held in the core.", "Band gap (r²SCAN): 6.43 eV, indirect, from the zone-boundary point k = (0.5, 0, 0) to Γ. The least direct gap is 6.48 eV, at Γ. Here k is in the reciprocal axes of the conventional cell."]}, "run_times": {"this_calculation": ["The learned potential PET-OMat, first guess at the structure, which DFT may not use (24 atoms): 10 s on 4 vCPUs (AMD EPYC).", "Our DFT code, r²SCAN single point (24 atoms, 36 k-points, spin-polarised): 18 s on 4 vCPUs (AMD EPYC).", "Our DFT code, r²SCAN single point (24 atoms, 144 k-points): 14 s on 16 vCPUs (Intel Xeon).", "Our DFT code, r²SCAN relaxation (24 atoms, 36 k-points, 5 steps): 20 s on 16 vCPUs (Intel Xeon).", "Our DFT code, r²SCAN single point with band energies (24 atoms, 36 k-points, bands at 98 k-points): 23 s on 16 vCPUs (Intel Xeon).", "Our DFT code, r²SCAN single point with band energies (24 atoms, 36 k-points, bands at 10 k-points): 10 s on 4 vCPUs (AMD EPYC).", "Together these used 18 vCPU-minutes."]}}